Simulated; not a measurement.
{"material": "amorphous SiO₂/largely crystalline HfO₂ with an oxide layer of 75% W and 25% Na", "family": "dipole layers between amorphous silica and largely crystalline hafnia", "design": {"dopant": "W", "codopant": "Na", "share": 25}, "added_cations_1e14_per_cm2": {"Na": 1.81, "W": 5.44}, "method": "Learned potentials made this structure. NEP89 quenched the two films, and PET-MAD relaxed them, and then, with every mass set to 25 u, melted the middle of the stack at 5000 K, held it at 3200 K for 4.5 ps, cooled it to 1400 K in 9 ps and then to 100 K, and relaxed it. r²SCAN at 500 eV (PAW, Γ point, dipole correction) then relaxed it for up to 12 steps, towards 0.12 eV/Å. Atoms tagged 0 stayed where the potentials put them, and those tagged 2 moved as one body. The undoped stacks' and crystalline oxides' values were calculated beforehand in the DFT code, with the same PAW files. A threshold shift is the vacuum step of a blank, which is the same stack with a layer of HfO₂, less this stack's.", "check_against_measurements": "This method missed its check: for six elements, differences between mean shifts were 0.32 V off, where 0.25 was allowed and predicting no change gives 0.44. That supports a large change's direction, and not its size. The other quantities are unchecked. No measured shift was compared for Na. No measured shift was compared for W.", "limits": "There is no silicon channel, gate metal or fixed charge, and the layer was put at the interface by hand. The potentials have no explicit long-range electrostatics. PET-MAD's energies favour large dipoles more than r²SCAN's do, so it probably exaggerates differences between layers. The slab's free faces can set its gap. The melt's height is fixed by an assumed volume for each oxide, which the added thickness mostly repeats.", "note": "This is one small glass. Its step scatters from glass to glass by 0.6 to 1.2 V, depending on the layer, so only the mean of many is a prediction. A state's shares are as the DFT code divides it among the atoms, and another division would give other shares.", "zero_of_the_shifts": "The blank only adds HfO₂ to HfO₂, which should shift nothing, yet its vacuum step lies 0.26 ± 0.05 V from that of the stack with no layer, for an unknown cause. So the zero of these shifts is unsure by about that much, and those from the blank were mostly more negative than the measured ones.", "threshold_shift_of_all_cells_V": {"mean": -0.614, "standard_error": 0.08, "cells": 126, "mean_from_the_stack_with_no_layer": -0.355}, "r2SCAN": {"vacuum_step_hafnia_less_silica_eV": -1.573, "slab_gap_eV": 2.232, "highest_filled_state_shares": {"O": 0.94, "Si": 0.05, "Hf": 0.0, "W": 0.0, "Na": 0.02}, "lowest_empty_state_shares": {"O": 0.38, "Si": 0.01, "Hf": 0.04, "W": 0.58, "Na": 0.0}, "threshold_shift_V": -0.071, "largest_force_left_eV_per_angstrom": 0.112, "dopants": {"Na": {"effective_coordination_number": 4.0, "oxygen_bond_angstrom": 2.462, "share_of_its_oxygens_on_Si": 0.56, "share_of_its_oxygens_on_Hf": 0.0}, "W": {"effective_coordination_number": 4.31, "oxygen_bond_angstrom": 1.825, "share_of_its_oxygens_on_Si": 0.19, "share_of_its_oxygens_on_Hf": 0.56}}, "Si_O_Si_bridges": 44, "oxygens_on_one_Si": 8, "O_O_bonds": 0}, "structure_from_the_learned_potentials": {"cell_angstrom": [10.5, 10.5, 30.0], "elements": "O O O O O O Si Si Si O O O Si O Si Si Si Si O O O O O Si O O O Si O O Si O O O Si O O O Si O O Si O O O O O Si Si O Si O O O O O Si O O Si O Si O Si Si Si O O Si O O O O Hf Hf O Hf Hf O O Hf O O O Hf O O O O O O O Hf O Hf O O O O O Hf Hf O O O Hf Hf Hf O Hf O Hf O O O Hf O Hf O O O O O Hf O O O O O Hf O O Hf O Hf O O O Hf O O Hf Hf O W O O O W O O O Na O O Na O W O O W O O O O O W O O O W", "tags": "110011000000110100011000011101011011011011000001000010111000010101010111122221121222212121222121212221222112111121121212212111122212111111112212111111111111111111111111111", "positions_angstrom": [[10.196, 9.659, 12.44], [3.419, 5.084, 10.476], [2.245, 6.961, 5.928], [9.739, 0.756, 5.142], [0.87, 1.132, 10.958], [7.049, 10.206, 10.119], [4.377, 3.445, 6.71], [8.325, 4.834, 6.49], [2.793, 5.748, 6.857], [3.972, 4.904, 6.078], [1.731, 2.239, 8.78], [9.006, 8.667, 5.47], [4.571, 7.767, 14.506], [4.266, 8.305, 12.998], [6.05, 4.673, 8.718], [7.315, 0.548, 11.477], [5.438, 9.182, 6.546], [8.047, 7.608, 6.267], [8.058, 1.578, 6.913], [1.345, 3.685, 11.039], [3.632, 7.651, 10.533], [2.16, 9.079, 7.679], [0.265, 2.458, 6.718], [9.608, 6.411, 8.501], [4.755, 3.789, 8.27], [7.2, 4.073, 9.726], [2.082, 6.9, 12.631], [0.768, 10.052, 11.257], [3.973, 8.956, 5.871], [8.657, 4.374, 12.007], [6.451, 1.424, 6.79], [6.153, 7.773, 14.807], [3.697, 2.569, 11.294], [10.213, 9.863, 7.349], [8.686, 4.268, 10.441], [9.724, 3.091, 9.802], [1.187, 9.284, 5.272], [5.543, 6.062, 9.384], [2.878, 3.935, 11.451], [9.506, 5.06, 7.603], [9.36, 5.806, 9.986], [2.526, 5.764, 13.764], [5.422, 9.258, 8.189], [1.712, 4.614, 7.329], [3.032, 2.526, 6.596], [6.487, 8.022, 6.14], [5.645, 2.652, 6.078], [3.968, 6.348, 9.644], [9.346, 2.083, 6.052], [3.34, 6.514, 8.169], [2.411, 8.58, 6.143], [6.914, 4.845, 7.337], [7.818, 1.716, 14.136], [8.411, 7.38, 7.876], [0.44, 9.356, 9.834], [7.067, 10.198, 12.862], [0.716, 2.504, 10.107], [0.404, 7.352, 8.272], [8.251, 6.157, 5.553], [1.647, 2.975, 7.351], [6.047, 0.08, 5.987], [3.039, 8.097, 11.975], [5.942, 1.275, 8.323], [4.63, 1.305, 11.536], [10.173, 9.781, 5.728], [5.698, 10.457, 9.231], [8.738, 3.546, 5.569], [4.495, 0.243, 10.303], [0.667, 8.96, 8.293], [3.819, 3.274, 19.698], [2.178, 9.441, 11.787], [3.843, 8.671, 15.631], [9.187, 5.576, 15.607], [2.054, 4.434, 23.326], [9.052, 4.428, 23.332], [0.303, 0.292, 23.034], [0.308, 7.017, 24.427], [7.218, 3.169, 20.148], [5.654, 9.707, 21.184], [7.306, 5.543, 23.047], [7.404, 10.366, 20.128], [7.306, 0.294, 23.041], [5.557, 5.874, 24.858], [0.287, 3.014, 22.843], [3.804, 1.764, 24.427], [9.76, 1.412, 16.514], [2.053, 0.624, 24.844], [1.236, 9.814, 16.83], [5.551, 3.062, 24.811], [10.147, 8.684, 18.851], [2.063, 8.317, 24.79], [3.822, 8.266, 22.839], [0.299, 1.766, 24.426], [0.624, 3.797, 16.779], [3.812, 7.02, 24.426], [0.589, 3.423, 19.487], [9.058, 8.315, 24.804], [9.135, 9.657, 21.236], [2.058, 5.878, 24.85], [2.046, 3.064, 24.793], [5.558, 9.679, 23.322], [0.278, 8.469, 20.735], [9.054, 0.619, 24.852], [3.807, 0.294, 23.032], [5.562, 8.316, 24.802], [7.17, 8.801, 16.162], [3.878, 5.171, 20.518], [5.557, 4.428, 23.335], [6.275, 3.742, 18.371], [6.9, 6.734, 21.082], [6.291, 1.527, 19.873], [8.595, 7.299, 18.579], [5.549, 0.619, 24.85], [8.52, 1.59, 20.767], [2.054, 4.654, 21.233], [7.302, 1.766, 24.434], [10.29, 0.925, 18.974], [9.053, 9.678, 23.325], [2.042, 9.412, 21.204], [9.061, 5.872, 24.856], [3.812, 3.015, 22.846], [6.744, 7.211, 17.486], [3.81, 5.541, 23.042], [10.329, 2.247, 20.977], [4.288, 5.639, 18.524], [7.78, 9.964, 18.048], [1.96, 1.862, 17.949], [9.045, 3.062, 24.81], [7.3, 3.012, 22.849], [2.056, 9.683, 23.319], [7.328, 8.236, 19.925], [0.304, 5.54, 23.041], [3.91, 8.896, 20.57], [1.774, 1.543, 20.918], [0.281, 5.366, 20.231], [9.226, 4.11, 21.174], [3.814, 0.34, 19.518], [1.413, 6.894, 16.736], [2.562, 8.453, 17.075], [5.759, 4.564, 21.174], [0.302, 8.265, 22.841], [7.31, 7.019, 24.433], [9.822, 9.936, 17.238], [7.312, 8.264, 22.844], [6.038, 1.064, 14.173], [9.017, 8.074, 16.695], [10.09, 5.77, 18.225], [1.518, 6.914, 20.213], [9.206, 0.414, 13.55], [8.779, 1.131, 11.751], [8.783, 9.881, 15.087], [4.922, 6.993, 20.818], [7.556, 4.071, 13.958], [5.482, 2.612, 14.65], [6.051, 0.002, 15.615], [10.218, 5.971, 12.246], [5.846, 5.093, 16.115], [0.243, 5.513, 16.351], [4.524, 0.671, 13.034], [1.204, 5.444, 14.653], [10.273, 2.417, 17.886], [2.939, 4.421, 12.984], [3.56, 8.379, 18.727], [9.38, 6.817, 20.669], [3.795, 6.314, 14.588], [6.213, 1.779, 11.547], [5.94, 5.406, 17.789], [7.378, 5.697, 19.386], [10.499, 1.411, 13.981], [8.739, 3.074, 18.47], [2.834, 1.794, 19.496]]}, "structure_after_r2SCAN": {"cell_angstrom": [10.5, 10.5, 30.0], "elements": "O O O O O O Si Si Si O O O Si O Si Si Si Si O O O O O Si O O O Si O O Si O O O Si O O O Si O O Si O O O O O Si Si O Si O O O O O Si O O Si O Si O Si Si Si O O Si O O O O Hf Hf O Hf Hf O O Hf O O O Hf O O O O O O O Hf O Hf O O O O O Hf Hf O O O Hf Hf Hf O Hf O Hf O O O Hf O Hf O O O O O Hf O O O O O Hf O O Hf O Hf O O O Hf O O Hf Hf O W O O O W O O O Na O O Na O W O O W O O O O O W O O O W", "tags": "110011000000110100011000011101011011011011000001000010111000010101010111122221121222212121222121212221222112111121121212212111122212111111112212111111111111111111111111111", "positions_angstrom": [[10.307, 9.788, 12.436], [3.472, 5.163, 10.446], [2.245, 6.961, 5.928], [9.739, 0.756, 5.142], [0.934, 1.195, 10.954], [7.063, 10.186, 10.096], [4.377, 3.445, 6.71], [8.325, 4.834, 6.49], [2.793, 5.748, 6.857], [3.972, 4.904, 6.078], [1.731, 2.239, 8.78], [9.006, 8.667, 5.47], [4.812, 7.92, 14.312], [4.491, 8.444, 12.807], [6.05, 4.673, 8.718], [7.352, 0.584, 11.407], [5.438, 9.182, 6.546], [8.047, 7.608, 6.267], [8.058, 1.578, 6.913], [1.411, 3.745, 11.029], [3.749, 7.769, 10.401], [2.16, 9.079, 7.679], [0.265, 2.458, 6.718], [9.608, 6.411, 8.501], [4.755, 3.789, 8.27], [7.204, 4.08, 9.729], [2.313, 7.007, 12.507], [0.864, 10.114, 11.226], [3.973, 8.956, 5.871], [8.665, 4.371, 12.007], [6.451, 1.424, 6.79], [6.386, 7.96, 14.636], [3.761, 2.623, 11.2], [10.213, 9.863, 7.349], [8.689, 4.291, 10.44], [9.764, 3.142, 9.805], [1.187, 9.284, 5.272], [5.594, 6.094, 9.342], [2.96, 3.992, 11.399], [9.506, 5.06, 7.603], [9.359, 5.818, 9.988], [2.774, 5.893, 13.632], [5.422, 9.258, 8.189], [1.712, 4.614, 7.329], [3.032, 2.526, 6.596], [6.487, 8.022, 6.14], [5.645, 2.652, 6.078], [4.032, 6.408, 9.602], [9.346, 2.083, 6.052], [3.34, 6.514, 8.169], [2.411, 8.58, 6.143], [6.914, 4.845, 7.337], [7.897, 1.899, 14.006], [8.411, 7.38, 7.876], [0.48, 9.391, 9.832], [7.147, 10.331, 12.841], [0.752, 2.56, 10.108], [0.404, 7.352, 8.272], [8.251, 6.157, 5.553], [1.647, 2.975, 7.351], [6.047, 0.08, 5.987], [3.212, 8.228, 11.851], [5.942, 1.275, 8.323], [4.682, 1.363, 11.491], [10.173, 9.781, 5.728], [5.706, 10.454, 9.223], [8.738, 3.546, 5.569], [4.52, 0.254, 10.307], [0.667, 8.96, 8.293], [4.134, 3.473, 19.453], [2.296, 9.54, 11.727], [4.058, 8.836, 15.405], [9.426, 5.748, 15.412], [2.359, 4.615, 23.082], [9.356, 4.609, 23.089], [0.607, 0.474, 22.791], [0.612, 7.198, 24.184], [7.536, 3.359, 19.919], [5.952, 9.901, 20.944], [7.61, 5.724, 22.804], [7.7, 10.564, 19.904], [7.61, 0.475, 22.798], [5.861, 6.055, 24.615], [0.591, 3.195, 22.6], [4.108, 1.946, 24.184], [10.082, 1.62, 16.294], [2.357, 0.806, 24.601], [1.492, 10.005, 16.618], [5.856, 3.243, 24.568], [10.422, 8.88, 18.626], [2.367, 8.498, 24.547], [4.126, 8.448, 22.595], [0.603, 1.947, 24.183], [0.922, 4.013, 16.581], [4.117, 7.201, 24.183], [0.914, 3.616, 19.28], [9.362, 8.496, 24.561], [9.45, 9.855, 20.999], [2.363, 6.059, 24.607], [2.35, 3.245, 24.55], [5.862, 9.86, 23.079], [0.58, 8.645, 20.494], [9.358, 0.8, 24.608], [4.111, 0.475, 22.789], [5.867, 8.497, 24.558], [7.413, 9.005, 15.983], [4.189, 5.356, 20.272], [5.862, 4.61, 23.091], [6.601, 3.921, 18.119], [7.209, 6.927, 20.851], [6.587, 1.734, 19.633], [8.893, 7.491, 18.361], [5.853, 0.8, 24.606], [8.808, 1.778, 20.549], [2.372, 4.865, 20.998], [7.606, 1.947, 24.191], [10.596, 1.124, 18.776], [9.358, 9.86, 23.082], [2.342, 9.591, 20.961], [9.365, 6.053, 24.612], [4.116, 3.196, 22.602], [7.038, 7.388, 17.282], [4.114, 5.722, 22.799], [10.632, 2.412, 20.734], [4.592, 5.816, 18.273], [8.056, 10.171, 17.845], [2.246, 2.055, 17.728], [9.349, 3.244, 24.566], [7.604, 3.193, 22.606], [2.36, 9.864, 23.075], [7.635, 8.428, 19.706], [0.608, 5.721, 22.798], [4.213, 9.089, 20.325], [2.093, 1.738, 20.686], [0.574, 5.548, 20.008], [9.527, 4.28, 20.941], [4.113, 0.528, 19.278], [1.677, 7.078, 16.554], [2.812, 8.644, 16.872], [6.059, 4.745, 20.939], [0.606, 8.446, 22.598], [7.614, 7.2, 24.19], [10.088, 10.142, 17.017], [7.616, 8.445, 22.6], [6.137, 1.241, 14.121], [9.286, 8.275, 16.477], [10.346, 5.956, 18.03], [1.803, 7.098, 19.93], [9.327, 0.646, 13.406], [8.822, 1.192, 11.597], [8.972, 10.135, 14.969], [5.225, 7.184, 20.579], [7.531, 4.307, 13.968], [5.553, 2.774, 14.61], [6.219, 0.187, 15.565], [10.375, 5.769, 12.325], [6.172, 5.283, 15.878], [0.485, 5.716, 16.158], [4.602, 0.812, 13.02], [1.41, 5.626, 14.47], [10.606, 2.606, 17.668], [3.12, 4.494, 12.92], [3.864, 8.56, 18.496], [9.673, 7.0, 20.465], [4.064, 6.447, 14.418], [6.263, 1.823, 11.449], [6.249, 5.584, 17.561], [7.664, 5.879, 19.161], [10.592, 1.709, 13.742], [9.074, 3.275, 18.267], [3.145, 1.992, 19.263]]}, "run_times": ["melt and quench of 2 cells with the learned potential PET-MAD, 64 runs (171 atoms): 2,325 to 6,696 s each on 4 vCPUs (AMD EPYC, Intel Xeon).", "r²SCAN relaxation, 127 runs (171 atoms): 141 to 1,203 s each on 16 vCPUs (AMD EPYC, Intel Xeon).", "HSE06 single point, 4 runs (171 atoms): 728 to 1,085 s each on 16 vCPUs (AMD EPYC, Intel Xeon)."]}